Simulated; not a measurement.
{"material": "amorphous Al₀.₆La₀.₄O₁.₅ on 4H-SiC", "family": "amorphous insulators on GaN and silicon carbide", "design": {"channel": "4H-SiC", "host": "Al", "guest": "La", "share": 0.4, "nitrogen": 0}, "what": "one periodic stack of amorphous Al₀.₆La₀.₄O₁.₅ and 4H-SiC(0001), with two interfaces", "formula": "Al24La16C120H24O72Si120", "method": "Quenched from the melt with the learned potential PET-MAD, and partly relaxed in r²SCAN with the channel's inner planes held. The barriers use this stack's line-up, HSE06 edges for the channel, and dielectric-dependent PBE0 edges for the vibrating glass. The channel is two mirrored halves, whose backs are capped with hydrogen and face each other across a gap.", "check_against_measurements": {"summary": "Barriers for holes were compared with 18 photoemission values from three groups, mostly of simple oxides on GaN. A change of insulator within one group's values was 0.63 eV off, against 1.03 eV for predicting no change, but among the metal oxides alone it was hardly better than predicting no change. Barriers for electrons failed the same check (1.6 eV off, no better than no change), and oxynitrides, the interface's own dipole and the other properties are unchecked.", "properties": {"barrier for holes": {"bar": "missed, with an error in a change of 0.63 eV, where 0.5 was allowed and predicting no change gives 1.03", "least_change_taken_as_resolved": "0.65 eV"}}, "failed": {"barrier for electrons": "an error in a change of 1.63 eV, against a bar of 0.50 and 1.60 for predicting no change"}}, "known_limit": "Against 12 measured cases on GaN and SiC, ten of this method's conduction edges were within about 0.8 eV, as often high as low. MgO's was about 3 eV too low, and that of an oxide of Al and Ti 1.5 eV too high. So a change in the barrier for electrons between insulators was no better than predicting none.", "caveats": ["By our own rule, a cell is partly crystallised if its cations' strongest Bragg peak is over half a perfect crystal's. Glassy ones have 0.15 to 0.4 of it, and some lie between.", "The hybrid's gaps of these glasses can miss those of real films by about 2 eV either way. Silica's is 9.9 eV against a measured 8.9 (Afanas'ev and Stesmans, 2000), and MgO's barriers on GaN are 2.3 eV for holes and 0.1 for electrons, against a measured 1.2 and 2.8 (Supardan and colleagues, 2019)."], "against_photoemission": "This very pair wasn't compared. In the check's Al₂O₃ on 4H-SiC, the insulator's conduction edge over the channel's valence edge is 0.82 eV below one group's measured value, and the barrier for holes is 0.71 eV above one group's measured value. This design may miss by another amount.", "quench_ps": 13.8, "partly_crystallised": false, "strongest_bragg_peak_of_the_cations": 0.144, "barriers_ev": {"electrons": 0.857, "holes": 2.329}, "r2scan_gap_at_one_k_point_ev": 2.858, "largest_force_left_ev_angstrom": 0.114, "structure_from_learned_potential": {"lattice_angstrom": [[9.228, 5.328, 0.0], [-9.228, 5.328, 0.0], [0.0, 0.0, 45.251]], "sites_fractional": [["Si", 0.0029, 0.504, 0.604], ["Si", 0.1668, 0.8432, 0.6064], ["Si", 0.001, 0.0031, 0.6055], ["Si", 0.1683, 0.3372, 0.6048], ["Si", 0.3335, 0.6712, 0.6051], ["Si", 0.3345, 0.1718, 0.6062], ["Si", 0.4997, 0.5076, 0.6067], ["Si", 0.6664, 0.84, 0.6041], ["Si", 0.5015, 0.0026, 0.6046], ["Si", 0.6651, 0.3377, 0.6058], ["Si", 0.8337, 0.6684, 0.6069], ["Si", 0.8347, 0.1736, 0.6055], ["C", 0.1675, 0.6744, 0.5924], ["C", 0.3348, 0.0051, 0.592], ["C", 0.1675, 0.169, 0.5918], ["C", 0.3336, 0.5046, 0.5917], ["C", 0.4991, 0.8359, 0.5904], ["C", 0.4995, 0.3389, 0.5926], ["C", 0.6686, 0.6716, 0.5925], ["C", 0.8358, 0.0064, 0.5922], ["C", 0.6672, 0.1715, 0.592], ["C", 0.8334, 0.5024, 0.592], ["C", 0.9983, 0.8354, 0.5921], ["C", 0.0012, 0.3365, 0.5911], ["Si", 0.1669, 0.6685, 0.5501], ["Si", 0.3333, 0.0007, 0.5501], ["Si", 0.1669, 0.1668, 0.55], ["Si", 0.3337, 0.5009, 0.55], ["Si", 0.4995, 0.8334, 0.5494], ["Si", 0.4996, 0.3342, 0.5503], ["Si", 0.667, 0.6672, 0.5503], ["Si", 0.8341, 0.0013, 0.55], ["Si", 0.6668, 0.1677, 0.55], ["Si", 0.833, 0.5003, 0.55], ["Si", 0.9994, 0.8333, 0.5502], ["Si", 1.0, 0.3335, 0.5496], ["C", 0.1667, 0.5, 0.5362], ["C", 0.3333, 0.8333, 0.5362], ["C", 0.1667, 1.0, 0.5362], ["C", 0.3333, 0.3333, 0.5362], ["C", 0.5, 0.6667, 0.5362], ["C", 0.5, 0.1667, 0.5362], ["C", 0.6667, 0.5, 0.5362], ["C", 0.8333, 0.8333, 0.5362], ["C", 0.6667, 1.0, 0.5362], ["C", 0.8333, 0.3333, 0.5362], ["C", 0.0, 0.6667, 0.5362], ["C", 0.0, 0.1667, 0.5362], ["Si", 0.1667, 0.5, 0.4943], ["Si", 0.3333, 0.8333, 0.4943], ["Si", 0.1667, 1.0, 0.4943], ["Si", 0.3333, 0.3333, 0.4943], ["Si", 0.5, 0.6667, 0.4943], ["Si", 0.5, 0.1667, 0.4943], ["Si", 0.6667, 0.5, 0.4943], ["Si", 0.8333, 0.8333, 0.4943], ["Si", 0.6667, 1.0, 0.4943], ["Si", 0.8333, 0.3333, 0.4943], ["Si", 0.0, 0.6667, 0.4943], ["Si", 0.0, 0.1667, 0.4943], ["C", 0.1667, 0.6667, 0.4804], ["C", 0.3333, 0.0, 0.4804], ["C", 0.1667, 0.1667, 0.4804], ["C", 0.3333, 0.5, 0.4804], ["C", 0.5, 0.8333, 0.4804], ["C", 0.5, 0.3333, 0.4804], ["C", 0.6667, 0.6667, 0.4804], ["C", 0.8333, 0.0, 0.4804], ["C", 0.6667, 0.1667, 0.4804], ["C", 0.8333, 0.5, 0.4804], ["C", 0.0, 0.8333, 0.4804], ["C", 0.0, 0.3333, 0.4804], ["Si", 0.1667, 0.6667, 0.4387], ["Si", 0.3333, 0.0, 0.4387], ["Si", 0.1667, 0.1667, 0.4387], ["Si", 0.3333, 0.5, 0.4387], ["Si", 0.5, 0.8333, 0.4387], ["Si", 0.5, 0.3333, 0.4387], ["Si", 0.6667, 0.6667, 0.4387], ["Si", 0.8333, 0.0, 0.4387], ["Si", 0.6667, 0.1667, 0.4387], ["Si", 0.8333, 0.5, 0.4387], ["Si", 0.0, 0.8333, 0.4387], ["Si", 0.0, 0.3333, 0.4387], ["C", 1.0, 0.5, 0.4249], ["C", 0.1667, 0.8333, 0.4249], ["C", 0.0, 0.0, 0.4249], ["C", 0.1667, 0.3333, 0.4249], ["C", 0.3333, 0.6667, 0.4249], ["C", 0.3333, 0.1667, 0.4249], ["C", 0.5, 0.5, 0.4249], ["C", 0.6667, 0.8333, 0.4249], ["C", 0.5, 1.0, 0.4249], ["C", 0.6667, 0.3333, 0.4249], ["C", 0.8333, 0.6667, 0.4249], ["C", 0.8333, 0.1667, 0.4249], ["Si", 1.0, 0.5, 0.383], ["Si", 0.1667, 0.8333, 0.383], ["Si", 0.0, 0.0, 0.383], ["Si", 0.1667, 0.3333, 0.383], ["Si", 0.3333, 0.6667, 0.383], ["Si", 0.3333, 0.1667, 0.383], ["Si", 0.5, 0.5, 0.383], ["Si", 0.6667, 0.8333, 0.383], ["Si", 0.5, 1.0, 0.383], ["Si", 0.6667, 0.3333, 0.383], ["Si", 0.8333, 0.6667, 0.383], ["Si", 0.8333, 0.1667, 0.383], ["C", 0.1667, 0.6667, 0.3691], ["C", 0.3333, 0.0, 0.3691], ["C", 0.1667, 0.1667, 0.3691], ["C", 0.3333, 0.5, 0.3691], ["C", 0.5, 0.8333, 0.3691], ["C", 0.5, 0.3333, 0.3691], ["C", 0.6667, 0.6667, 0.3691], ["C", 0.8333, 0.0, 0.3691], ["C", 0.6667, 0.1667, 0.3691], ["C", 0.8333, 0.5, 0.3691], ["C", 0.0, 0.8333, 0.3691], ["C", 0.0, 0.3333, 0.3691], ["H", 0.1667, 0.6667, 0.3455], ["H", 0.3333, 0.0, 0.3455], ["H", 0.1667, 0.1667, 0.3455], ["H", 0.3333, 0.5, 0.3455], ["H", 0.5, 0.8333, 0.3455], ["H", 0.5, 0.3333, 0.3455], ["H", 0.6667, 0.6667, 0.3455], ["H", 0.8333, 0.0, 0.3455], ["H", 0.6667, 0.1667, 0.3455], ["H", 0.8333, 0.5, 0.3455], ["H", 0.0, 0.8333, 0.3455], ["H", 0.0, 0.3333, 0.3455], ["Si", 0.0011, 0.5022, 0.9996], ["Si", 0.1638, 0.8329, 1.0], ["Si", 0.0015, 0.9987, 0.0023], ["Si", 0.1648, 0.331, 0.0012], ["Si", 0.3357, 0.6692, 0.9996], ["Si", 0.3296, 0.1624, 0.0009], ["Si", 0.4971, 0.4992, 0.0012], ["Si", 0.6622, 0.8305, 0.998], ["Si", 0.4995, 0.9944, 0.9977], ["Si", 0.6605, 0.3346, 0.9987], ["Si", 0.8335, 0.6726, 0.9999], ["Si", 0.8364, 0.1642, 0.9993], ["C", 0.1676, 0.668, 0.0136], ["C", 0.3336, 0.9973, 0.0129], ["C", 0.1658, 0.1658, 0.0152], ["C", 0.3308, 0.4997, 0.0138], ["C", 0.5008, 0.8333, 0.0141], ["C", 0.4968, 0.3316, 0.0145], ["C", 0.6648, 0.6667, 0.0135], ["C", 0.8314, 0.9965, 0.0134], ["C", 0.667, 0.1674, 0.011], ["C", 0.8306, 0.5009, 0.0121], ["C", 0.0001, 0.8331, 0.015], ["C", 0.9983, 0.3333, 0.0138], ["Si", 0.1673, 0.6672, 0.0555], ["Si", 0.3336, 0.999, 0.0552], ["Si", 0.1667, 0.1666, 0.0564], ["Si", 0.3328, 0.5002, 0.0557], ["Si", 0.5002, 0.8335, 0.0554], ["Si", 0.4997, 0.3331, 0.0559], ["Si", 0.6664, 0.6671, 0.0555], ["Si", 0.8323, 0.999, 0.0555], ["Si", 0.6666, 0.1668, 0.0546], ["Si", 0.8325, 0.5, 0.055], ["Si", 0.0, 0.8331, 0.0563], ["Si", 0.9995, 0.3333, 0.0556], ["C", 0.1667, 0.5, 0.0694], ["C", 0.3333, 0.8333, 0.0694], ["C", 0.1667, 1.0, 0.0694], ["C", 0.3333, 0.3333, 0.0694], ["C", 0.5, 0.6667, 0.0694], ["C", 0.5, 0.1667, 0.0694], ["C", 0.6667, 0.5, 0.0694], ["C", 0.8333, 0.8333, 0.0694], ["C", 0.6667, 1.0, 0.0694], ["C", 0.8333, 0.3333, 0.0694], ["C", 0.0, 0.6667, 0.0694], ["C", 0.0, 0.1667, 0.0694], ["Si", 0.1667, 0.5, 0.1113], ["Si", 0.3333, 0.8333, 0.1113], ["Si", 0.1667, 1.0, 0.1113], ["Si", 0.3333, 0.3333, 0.1113], ["Si", 0.5, 0.6667, 0.1113], ["Si", 0.5, 0.1667, 0.1113], ["Si", 0.6667, 0.5, 0.1113], ["Si", 0.8333, 0.8333, 0.1113], ["Si", 0.6667, 1.0, 0.1113], ["Si", 0.8333, 0.3333, 0.1113], ["Si", 0.0, 0.6667, 0.1113], ["Si", 0.0, 0.1667, 0.1113], ["C", 0.1667, 0.6667, 0.1252], ["C", 0.3333, 0.0, 0.1252], ["C", 0.1667, 0.1667, 0.1252], ["C", 0.3333, 0.5, 0.1252], ["C", 0.5, 0.8333, 0.1252], ["C", 0.5, 0.3333, 0.1252], ["C", 0.6667, 0.6667, 0.1252], ["C", 0.8333, 0.0, 0.1252], ["C", 0.6667, 0.1667, 0.1252], ["C", 0.8333, 0.5, 0.1252], ["C", 0.0, 0.8333, 0.1252], ["C", 0.0, 0.3333, 0.1252], ["Si", 0.1667, 0.6667, 0.1669], ["Si", 0.3333, 0.0, 0.1669], ["Si", 0.1667, 0.1667, 0.1669], ["Si", 0.3333, 0.5, 0.1669], ["Si", 0.5, 0.8333, 0.1669], ["Si", 0.5, 0.3333, 0.1669], ["Si", 0.6667, 0.6667, 0.1669], ["Si", 0.8333, 0.0, 0.1669], ["Si", 0.6667, 0.1667, 0.1669], ["Si", 0.8333, 0.5, 0.1669], ["Si", 0.0, 0.8333, 0.1669], ["Si", 0.0, 0.3333, 0.1669], ["C", 1.0, 0.5, 0.1807], ["C", 0.1667, 0.8333, 0.1807], ["C", 0.0, 0.0, 0.1807], ["C", 0.1667, 0.3333, 0.1807], ["C", 0.3333, 0.6667, 0.1807], ["C", 0.3333, 0.1667, 0.1807], ["C", 0.5, 0.5, 0.1807], ["C", 0.6667, 0.8333, 0.1807], ["C", 0.5, 1.0, 0.1807], ["C", 0.6667, 0.3333, 0.1807], ["C", 0.8333, 0.6667, 0.1807], ["C", 0.8333, 0.1667, 0.1807], ["Si", 1.0, 0.5, 0.2226], ["Si", 0.1667, 0.8333, 0.2226], ["Si", 0.0, 0.0, 0.2226], ["Si", 0.1667, 0.3333, 0.2226], ["Si", 0.3333, 0.6667, 0.2226], ["Si", 0.3333, 0.1667, 0.2226], ["Si", 0.5, 0.5, 0.2226], ["Si", 0.6667, 0.8333, 0.2226], ["Si", 0.5, 1.0, 0.2226], ["Si", 0.6667, 0.3333, 0.2226], ["Si", 0.8333, 0.6667, 0.2226], ["Si", 0.8333, 0.1667, 0.2226], ["C", 0.1667, 0.6667, 0.2365], ["C", 0.3333, 0.0, 0.2365], ["C", 0.1667, 0.1667, 0.2365], ["C", 0.3333, 0.5, 0.2365], ["C", 0.5, 0.8333, 0.2365], ["C", 0.5, 0.3333, 0.2365], ["C", 0.6667, 0.6667, 0.2365], ["C", 0.8333, 0.0, 0.2365], ["C", 0.6667, 0.1667, 0.2365], ["C", 0.8333, 0.5, 0.2365], ["C", 0.0, 0.8333, 0.2365], ["C", 0.0, 0.3333, 0.2365], ["H", 0.1667, 0.6667, 0.2602], ["H", 0.3333, 0.0, 0.2602], ["H", 0.1667, 0.1667, 0.2602], ["H", 0.3333, 0.5, 0.2602], ["H", 0.5, 0.8333, 0.2602], ["H", 0.5, 0.3333, 0.2602], ["H", 0.6667, 0.6667, 0.2602], ["H", 0.8333, 0.0, 0.2602], ["H", 0.6667, 0.1667, 0.2602], ["H", 0.8333, 0.5, 0.2602], ["H", 0.0, 0.8333, 0.2602], ["H", 0.0, 0.3333, 0.2602], ["O", 0.0855, 0.0538, 0.8591], ["O", 0.3257, 0.1044, 0.8173], ["O", 0.8386, 0.1872, 0.6424], ["La", 0.2508, 0.4713, 0.9229], ["O", 0.5918, 0.894, 0.7809], ["O", 0.1914, 0.3173, 0.7449], ["O", 0.6314, 0.3341, 0.9618], ["Al", 0.4904, 0.8323, 0.6596], ["O", 0.6313, 0.5232, 0.6932], ["O", 0.3738, 0.4119, 0.8382], ["O", 0.563, 0.969, 0.8429], ["O", 0.6774, 0.0659, 0.6995], ["La", 0.2307, 0.2259, 0.7958], ["O", 0.322, 0.6724, 0.8389], ["O", 0.328, 0.1643, 0.9649], ["O", 0.8445, 0.4425, 0.6863], ["O", 0.8324, 0.6545, 0.6433], ["O", 0.3397, 0.6849, 0.6414], ["O", 0.5017, 0.5178, 0.6424], ["La", 0.6592, 0.4824, 0.7457], ["O", 0.0137, 0.004, 0.9653], ["Al", 0.5001, 0.0067, 0.8763], ["Al", 0.2434, 0.481, 0.8389], ["O", 0.6577, 0.8585, 0.6398], ["O", 0.9049, 0.0541, 0.7361], ["La", 0.95, 0.4706, 0.8048], ["Al", 0.5973, 0.7317, 0.778], ["O", 0.5571, 0.1853, 0.886], ["O", 0.0659, 0.1928, 0.911], ["Al", 0.4598, 0.3202, 0.9489], ["Al", 0.9173, 0.931, 0.7627], ["O", 0.3174, 0.9419, 0.8664], ["La", 0.5621, 0.7471, 0.8622], ["O", 0.4901, 0.4863, 0.9649], ["Al", 0.5077, 0.5731, 0.6788], ["O", 0.1383, 0.8268, 0.9636], ["La", 0.822, 0.9911, 0.6784], ["O", 0.1176, 0.3766, 0.8117], ["Al", 0.0093, 0.1523, 0.9471], ["O", 0.252, 0.0141, 0.6953], ["O", 0.0117, 0.5005, 0.6402], ["La", 0.7847, 0.0751, 0.8191], ["Al", 0.0934, 0.1505, 0.7279], ["O", 0.5077, 0.9791, 0.9618], ["La", 0.3564, 0.9048, 0.8075], ["O", 0.7607, 0.763, 0.7594], ["Al", 0.1707, 0.3306, 0.6775], ["O", 0.1415, 0.6969, 0.7861], ["O", 0.3509, 0.9493, 0.7519], ["Al", 0.295, 0.5008, 0.7339], ["O", 0.4624, 0.6242, 0.7506], ["O", 0.0121, 0.5159, 0.964], ["O", 0.4713, 0.394, 0.7812], ["Al", 0.9081, 0.3511, 0.6634], ["O", 0.1702, 0.3393, 0.6403], ["O", 0.4339, 0.3568, 0.9131], ["O", 0.2141, 0.6694, 0.9166], ["La", 0.5079, 0.1423, 0.6824], ["Al", 0.5397, 0.4803, 0.8154], ["Al", 0.9576, 0.9056, 0.8371], ["O", 0.1194, 0.1506, 0.6893], ["O", 0.9025, 0.5046, 0.7537], ["Al", 0.0875, 0.6675, 0.9412], ["O", 0.6116, 0.2673, 0.7273], ["O", 0.0776, 0.7636, 0.7238], ["O", 0.9953, 0.7245, 0.9163], ["O", 0.9541, 0.7403, 0.841], ["Al", 0.4992, 0.8191, 0.94], ["O", 0.1521, 0.3116, 0.9651], ["La", 0.8274, 0.2666, 0.7342], ["O", 0.5078, 0.9948, 0.6406], ["Al", 0.2108, 0.9428, 0.7313], ["O", 0.0111, 0.3236, 0.6905], ["O", 0.6804, 0.5952, 0.8736], ["O", 0.0077, 0.0021, 0.6423], ["La", 0.3446, 0.1879, 0.8707], ["Al", 0.1707, 0.0339, 0.6623], ["La", 0.1468, 0.6931, 0.6783], ["O", 0.7021, 0.476, 0.8196], ["O", 0.5514, 0.9349, 0.906], ["Al", 0.799, 0.5698, 0.8515], ["O", 0.5605, 0.7546, 0.688], ["Al", 0.7402, 0.5019, 0.6663], ["O", 0.5877, 0.6634, 0.8129], ["La", 0.6725, 0.6276, 0.9235], ["O", 0.3277, 0.164, 0.6428], ["O", 0.9129, 0.3675, 0.9136], ["La", 0.6987, 0.1957, 0.9279], ["La", 0.1379, 0.7082, 0.8736], ["O", 0.3495, 0.6771, 0.9636], ["O", 0.9553, 0.9801, 0.8004], ["O", 0.8156, 0.245, 0.7849], ["Al", 0.9805, 0.8519, 0.9405], ["O", 0.6623, 0.3424, 0.6426], ["O", 0.8912, 0.9097, 0.9139], ["La", 0.4946, 0.8622, 0.7315], ["O", 0.4878, 0.6717, 0.9132], ["O", 0.2021, 0.5978, 0.7302], ["Al", 0.9543, 0.3545, 0.8778], ["O", 0.647, 0.8205, 0.9618], ["O", 0.3295, 0.4677, 0.6955], ["Al", 0.0864, 0.6458, 0.7497], ["O", 0.3836, 0.8591, 0.6875], ["O", 0.1123, 0.0181, 0.7494], ["O", 0.8795, 0.172, 0.8675], ["O", 0.1462, 0.4496, 0.8725], ["O", 0.1627, 0.8654, 0.6428], ["O", 0.8109, 0.9103, 0.8544], ["Al", 0.9478, 0.0512, 0.8845], ["O", 0.8448, 0.7034, 0.9641], ["O", 0.9035, 0.4749, 0.8578], ["O", 0.8556, 0.1547, 0.963]]}, "structure_after_r2scan": {"lattice_angstrom": [[9.228, 5.328, 0.0], [-9.228, 5.328, 0.0], [0.0, 0.0, 45.251]], "sites_fractional": [["Si", 0.0031, 0.5015, 0.604], ["Si", 0.1665, 0.8399, 0.6063], ["Si", 0.0015, 0.0004, 0.6054], ["Si", 0.1684, 0.3349, 0.605], ["Si", 0.3336, 0.6687, 0.6051], ["Si", 0.3348, 0.1692, 0.6063], ["Si", 0.4996, 0.5047, 0.6067], ["Si", 0.6665, 0.8373, 0.6042], ["Si", 0.5016, 0.9999, 0.6048], ["Si", 0.6649, 0.3348, 0.6057], ["Si", 0.8333, 0.6654, 0.6071], ["Si", 0.8347, 0.1713, 0.6054], ["C", 0.1676, 0.6719, 0.5923], ["C", 0.3351, 0.0028, 0.5921], ["C", 0.1678, 0.1673, 0.5918], ["C", 0.3336, 0.5024, 0.5917], ["C", 0.4995, 0.8338, 0.5904], ["C", 0.4996, 0.3367, 0.5926], ["C", 0.6685, 0.6695, 0.5925], ["C", 0.836, 0.0041, 0.5923], ["C", 0.667, 0.1691, 0.592], ["C", 0.8336, 0.5, 0.592], ["C", 0.9982, 0.8328, 0.5921], ["C", 0.0014, 0.3345, 0.591], ["Si", 0.167, 0.668, 0.5501], ["Si", 0.3334, 0.0003, 0.5502], ["Si", 0.167, 0.1665, 0.5501], ["Si", 0.3337, 0.5004, 0.5501], ["Si", 0.4995, 0.8329, 0.5495], ["Si", 0.4996, 0.3337, 0.5504], ["Si", 0.6671, 0.6668, 0.5505], ["Si", 0.8342, 0.0009, 0.5501], ["Si", 0.6667, 0.1672, 0.5501], ["Si", 0.833, 0.4999, 0.5502], ["Si", 0.9993, 0.8327, 0.5503], ["Si", 0.0, 0.333, 0.5497], ["C", 0.1667, 0.5, 0.5362], ["C", 0.3333, 0.8333, 0.5362], ["C", 0.1667, 1.0, 0.5362], ["C", 0.3333, 0.3333, 0.5362], ["C", 0.5, 0.6667, 0.5362], ["C", 0.5, 0.1667, 0.5362], ["C", 0.6667, 0.5, 0.5362], ["C", 0.8333, 0.8333, 0.5362], ["C", 0.6667, 1.0, 0.5362], ["C", 0.8333, 0.3333, 0.5362], ["C", 0.0, 0.6667, 0.5362], ["C", 0.0, 0.1667, 0.5362], ["Si", 0.1667, 0.5, 0.4943], ["Si", 0.3333, 0.8333, 0.4943], ["Si", 0.1667, 1.0, 0.4943], ["Si", 0.3333, 0.3333, 0.4943], ["Si", 0.5, 0.6667, 0.4943], ["Si", 0.5, 0.1667, 0.4943], ["Si", 0.6667, 0.5, 0.4943], ["Si", 0.8333, 0.8333, 0.4943], ["Si", 0.6667, 1.0, 0.4943], ["Si", 0.8333, 0.3333, 0.4943], ["Si", 0.0, 0.6667, 0.4943], ["Si", 0.0, 0.1667, 0.4943], ["C", 0.1667, 0.6667, 0.4804], ["C", 0.3333, 0.0, 0.4804], ["C", 0.1667, 0.1667, 0.4804], ["C", 0.3333, 0.5, 0.4804], ["C", 0.5, 0.8333, 0.4804], ["C", 0.5, 0.3333, 0.4804], ["C", 0.6667, 0.6667, 0.4804], ["C", 0.8333, 0.0, 0.4804], ["C", 0.6667, 0.1667, 0.4804], ["C", 0.8333, 0.5, 0.4804], ["C", 0.0, 0.8333, 0.4804], ["C", 0.0, 0.3333, 0.4804], ["Si", 0.1667, 0.6667, 0.4387], ["Si", 0.3333, 0.0, 0.4387], ["Si", 0.1667, 0.1667, 0.4387], ["Si", 0.3333, 0.5, 0.4387], ["Si", 0.5, 0.8333, 0.4387], ["Si", 0.5, 0.3333, 0.4387], ["Si", 0.6667, 0.6667, 0.4387], ["Si", 0.8333, 0.0, 0.4387], ["Si", 0.6667, 0.1667, 0.4387], ["Si", 0.8333, 0.5, 0.4387], ["Si", 0.0, 0.8333, 0.4387], ["Si", 0.0, 0.3333, 0.4387], ["C", 1.0, 0.5, 0.4249], ["C", 0.1667, 0.8333, 0.4249], ["C", 0.0, 0.0, 0.4249], ["C", 0.1667, 0.3333, 0.4249], ["C", 0.3333, 0.6667, 0.4249], ["C", 0.3333, 0.1667, 0.4249], ["C", 0.5, 0.5, 0.4249], ["C", 0.6667, 0.8333, 0.4249], ["C", 0.5, 1.0, 0.4249], ["C", 0.6667, 0.3333, 0.4249], ["C", 0.8333, 0.6667, 0.4249], ["C", 0.8333, 0.1667, 0.4249], ["Si", 1.0, 0.5, 0.383], ["Si", 0.1667, 0.8333, 0.383], ["Si", 0.0, 0.0, 0.383], ["Si", 0.1667, 0.3333, 0.383], ["Si", 0.3333, 0.6667, 0.383], ["Si", 0.3333, 0.1667, 0.383], ["Si", 0.5, 0.5, 0.383], ["Si", 0.6667, 0.8333, 0.383], ["Si", 0.5, 1.0, 0.383], ["Si", 0.6667, 0.3333, 0.383], ["Si", 0.8333, 0.6667, 0.383], ["Si", 0.8333, 0.1667, 0.383], ["C", 0.1667, 0.6667, 0.3691], ["C", 0.3333, 0.0, 0.3691], ["C", 0.1667, 0.1667, 0.3691], ["C", 0.3333, 0.5, 0.3691], ["C", 0.5, 0.8333, 0.3691], ["C", 0.5, 0.3333, 0.3691], ["C", 0.6667, 0.6667, 0.3691], ["C", 0.8333, 0.0, 0.3691], ["C", 0.6667, 0.1667, 0.3691], ["C", 0.8333, 0.5, 0.3691], ["C", 0.0, 0.8333, 0.3691], ["C", 0.0, 0.3333, 0.3691], ["H", 0.1667, 0.6667, 0.3455], ["H", 0.3333, 0.0, 0.3455], ["H", 0.1667, 0.1667, 0.3455], ["H", 0.3333, 0.5, 0.3455], ["H", 0.5, 0.8333, 0.3455], ["H", 0.5, 0.3333, 0.3455], ["H", 0.6667, 0.6667, 0.3455], ["H", 0.8333, 0.0, 0.3455], ["H", 0.6667, 0.1667, 0.3455], ["H", 0.8333, 0.5, 0.3455], ["H", 0.0, 0.8333, 0.3455], ["H", 0.0, 0.3333, 0.3455], ["Si", 0.0013, 0.5004, 0.9998], ["Si", 0.1638, 0.8309, 0.0002], ["Si", 0.0011, 0.9967, 0.0024], ["Si", 0.1642, 0.3292, 0.0014], ["Si", 0.3357, 0.667, 0.9998], ["Si", 0.3292, 0.1606, 0.001], ["Si", 0.4971, 0.4973, 0.001], ["Si", 0.6624, 0.8287, 0.9983], ["Si", 0.4992, 0.9923, 0.9979], ["Si", 0.6609, 0.3326, 0.9988], ["Si", 0.8337, 0.6702, 0.0002], ["Si", 0.8364, 0.1624, 0.9995], ["C", 0.1679, 0.6665, 0.0138], ["C", 0.3335, 0.9958, 0.013], ["C", 0.1655, 0.1641, 0.0152], ["C", 0.3309, 0.4978, 0.0138], ["C", 0.5005, 0.8315, 0.0143], ["C", 0.497, 0.3302, 0.0145], ["C", 0.6647, 0.6646, 0.0136], ["C", 0.8315, 0.9949, 0.0136], ["C", 0.6669, 0.1656, 0.0111], ["C", 0.8309, 0.499, 0.0123], ["C", 0.0001, 0.8317, 0.0152], ["C", 0.9983, 0.3319, 0.0139], ["Si", 0.1674, 0.667, 0.0554], ["Si", 0.3335, 0.9986, 0.0552], ["Si", 0.1666, 0.1662, 0.0563], ["Si", 0.3327, 0.4997, 0.0556], ["Si", 0.5001, 0.833, 0.0554], ["Si", 0.4997, 0.3327, 0.0558], ["Si", 0.6662, 0.6665, 0.0554], ["Si", 0.8323, 0.9985, 0.0554], ["Si", 0.6667, 0.1664, 0.0546], ["Si", 0.8324, 0.4995, 0.0549], ["Si", 0.0, 0.8329, 0.0562], ["Si", 0.9995, 0.3331, 0.0556], ["C", 0.1667, 0.5, 0.0694], ["C", 0.3333, 0.8333, 0.0694], ["C", 0.1667, 1.0, 0.0694], ["C", 0.3333, 0.3333, 0.0694], ["C", 0.5, 0.6667, 0.0694], ["C", 0.5, 0.1667, 0.0694], ["C", 0.6667, 0.5, 0.0694], ["C", 0.8333, 0.8333, 0.0694], ["C", 0.6667, 1.0, 0.0694], ["C", 0.8333, 0.3333, 0.0694], ["C", 0.0, 0.6667, 0.0694], ["C", 0.0, 0.1667, 0.0694], ["Si", 0.1667, 0.5, 0.1113], ["Si", 0.3333, 0.8333, 0.1113], ["Si", 0.1667, 1.0, 0.1113], ["Si", 0.3333, 0.3333, 0.1113], ["Si", 0.5, 0.6667, 0.1113], ["Si", 0.5, 0.1667, 0.1113], ["Si", 0.6667, 0.5, 0.1113], ["Si", 0.8333, 0.8333, 0.1113], ["Si", 0.6667, 1.0, 0.1113], ["Si", 0.8333, 0.3333, 0.1113], ["Si", 0.0, 0.6667, 0.1113], ["Si", 0.0, 0.1667, 0.1113], ["C", 0.1667, 0.6667, 0.1252], ["C", 0.3333, 0.0, 0.1252], ["C", 0.1667, 0.1667, 0.1252], ["C", 0.3333, 0.5, 0.1252], ["C", 0.5, 0.8333, 0.1252], ["C", 0.5, 0.3333, 0.1252], ["C", 0.6667, 0.6667, 0.1252], ["C", 0.8333, 0.0, 0.1252], ["C", 0.6667, 0.1667, 0.1252], ["C", 0.8333, 0.5, 0.1252], ["C", 0.0, 0.8333, 0.1252], ["C", 0.0, 0.3333, 0.1252], ["Si", 0.1667, 0.6667, 0.1669], ["Si", 0.3333, 0.0, 0.1669], ["Si", 0.1667, 0.1667, 0.1669], ["Si", 0.3333, 0.5, 0.1669], ["Si", 0.5, 0.8333, 0.1669], ["Si", 0.5, 0.3333, 0.1669], ["Si", 0.6667, 0.6667, 0.1669], ["Si", 0.8333, 0.0, 0.1669], ["Si", 0.6667, 0.1667, 0.1669], ["Si", 0.8333, 0.5, 0.1669], ["Si", 0.0, 0.8333, 0.1669], ["Si", 0.0, 0.3333, 0.1669], ["C", 1.0, 0.5, 0.1807], ["C", 0.1667, 0.8333, 0.1807], ["C", 0.0, 0.0, 0.1807], ["C", 0.1667, 0.3333, 0.1807], ["C", 0.3333, 0.6667, 0.1807], ["C", 0.3333, 0.1667, 0.1807], ["C", 0.5, 0.5, 0.1807], ["C", 0.6667, 0.8333, 0.1807], ["C", 0.5, 1.0, 0.1807], ["C", 0.6667, 0.3333, 0.1807], ["C", 0.8333, 0.6667, 0.1807], ["C", 0.8333, 0.1667, 0.1807], ["Si", 1.0, 0.5, 0.2226], ["Si", 0.1667, 0.8333, 0.2226], ["Si", 0.0, 0.0, 0.2226], ["Si", 0.1667, 0.3333, 0.2226], ["Si", 0.3333, 0.6667, 0.2226], ["Si", 0.3333, 0.1667, 0.2226], ["Si", 0.5, 0.5, 0.2226], ["Si", 0.6667, 0.8333, 0.2226], ["Si", 0.5, 1.0, 0.2226], ["Si", 0.6667, 0.3333, 0.2226], ["Si", 0.8333, 0.6667, 0.2226], ["Si", 0.8333, 0.1667, 0.2226], ["C", 0.1667, 0.6667, 0.2365], ["C", 0.3333, 0.0, 0.2365], ["C", 0.1667, 0.1667, 0.2365], ["C", 0.3333, 0.5, 0.2365], ["C", 0.5, 0.8333, 0.2365], ["C", 0.5, 0.3333, 0.2365], ["C", 0.6667, 0.6667, 0.2365], ["C", 0.8333, 0.0, 0.2365], ["C", 0.6667, 0.1667, 0.2365], ["C", 0.8333, 0.5, 0.2365], ["C", 0.0, 0.8333, 0.2365], ["C", 0.0, 0.3333, 0.2365], ["H", 0.1667, 0.6667, 0.2602], ["H", 0.3333, 0.0, 0.2602], ["H", 0.1667, 0.1667, 0.2602], ["H", 0.3333, 0.5, 0.2602], ["H", 0.5, 0.8333, 0.2602], ["H", 0.5, 0.3333, 0.2602], ["H", 0.6667, 0.6667, 0.2602], ["H", 0.8333, 0.0, 0.2602], ["H", 0.6667, 0.1667, 0.2602], ["H", 0.8333, 0.5, 0.2602], ["H", 0.0, 0.8333, 0.2602], ["H", 0.0, 0.3333, 0.2602], ["O", 0.0852, 0.0392, 0.8598], ["O", 0.3229, 0.0896, 0.8171], ["O", 0.8396, 0.1841, 0.6423], ["La", 0.2562, 0.4647, 0.9234], ["O", 0.5951, 0.8814, 0.7809], ["O", 0.1918, 0.3069, 0.7449], ["O", 0.6323, 0.3304, 0.9617], ["Al", 0.4925, 0.8272, 0.6598], ["O", 0.6305, 0.5128, 0.6931], ["O", 0.3747, 0.3991, 0.8382], ["O", 0.5644, 0.9577, 0.8432], ["O", 0.6792, 0.0573, 0.699], ["La", 0.231, 0.215, 0.7958], ["O", 0.3214, 0.6583, 0.8392], ["O", 0.3284, 0.1615, 0.9652], ["O", 0.8462, 0.4366, 0.686], ["O", 0.8307, 0.6494, 0.6433], ["O", 0.3405, 0.6816, 0.6415], ["O", 0.5015, 0.5122, 0.6423], ["La", 0.6605, 0.4729, 0.7458], ["O", 0.0133, 0.0002, 0.9654], ["Al", 0.5006, 0.9959, 0.8764], ["Al", 0.2434, 0.4669, 0.8394], ["O", 0.6592, 0.8549, 0.64], ["O", 0.9062, 0.0411, 0.7359], ["La", 0.9528, 0.4604, 0.805], ["Al", 0.6001, 0.7191, 0.7779], ["O", 0.5556, 0.1745, 0.8858], ["O", 0.066, 0.1811, 0.9113], ["Al", 0.4606, 0.3159, 0.9491], ["Al", 0.9197, 0.9191, 0.7628], ["O", 0.3179, 0.9292, 0.8668], ["La", 0.5618, 0.7352, 0.8617], ["O", 0.4901, 0.4822, 0.9646], ["Al", 0.5087, 0.5649, 0.6788], ["O", 0.1398, 0.8233, 0.9638], ["La", 0.8269, 0.9886, 0.6777], ["O", 0.1166, 0.3611, 0.8126], ["Al", 0.0089, 0.1487, 0.9474], ["O", 0.2527, 0.0075, 0.6953], ["O", 0.0131, 0.4969, 0.6402], ["La", 0.7884, 0.0643, 0.8193], ["Al", 0.0946, 0.1395, 0.728], ["O", 0.5067, 0.9752, 0.9621], ["La", 0.3563, 0.8943, 0.8076], ["O", 0.7643, 0.75, 0.7598], ["Al", 0.171, 0.3217, 0.6774], ["O", 0.1436, 0.6852, 0.7862], ["O", 0.3529, 0.9388, 0.7516], ["Al", 0.2976, 0.49, 0.7338], ["O", 0.4657, 0.6123, 0.7503], ["O", 0.0131, 0.5131, 0.9644], ["O", 0.4739, 0.3826, 0.7811], ["Al", 0.9113, 0.347, 0.6633], ["O", 0.1698, 0.3354, 0.6404], ["O", 0.4312, 0.348, 0.9132], ["O", 0.2144, 0.6605, 0.9168], ["La", 0.5096, 0.1352, 0.6824], ["Al", 0.5417, 0.4671, 0.8155], ["Al", 0.9594, 0.8926, 0.8372], ["O", 0.1186, 0.1419, 0.6893], ["O", 0.9062, 0.4947, 0.7538], ["Al", 0.0909, 0.6636, 0.9414], ["O", 0.6141, 0.2581, 0.7271], ["O", 0.0805, 0.7543, 0.7238], ["O", 0.9982, 0.7191, 0.9167], ["O", 0.9552, 0.7265, 0.8409], ["Al", 0.5, 0.8135, 0.9404], ["O", 0.1508, 0.3082, 0.9653], ["La", 0.8289, 0.2566, 0.7343], ["O", 0.5088, 0.9895, 0.6407], ["Al", 0.2133, 0.934, 0.7312], ["O", 0.0128, 0.3176, 0.6905], ["O", 0.6822, 0.5828, 0.8738], ["O", 0.0094, 0.9972, 0.6421], ["La", 0.3442, 0.1769, 0.8714], ["Al", 0.1724, 0.0271, 0.6621], ["La", 0.1505, 0.686, 0.6783], ["O", 0.7029, 0.4614, 0.82], ["O", 0.5509, 0.9269, 0.9066], ["Al", 0.8, 0.5561, 0.8517], ["O", 0.5601, 0.7457, 0.688], ["Al", 0.7411, 0.4954, 0.6661], ["O", 0.5892, 0.6497, 0.8128], ["La", 0.6782, 0.624, 0.9236], ["O", 0.3276, 0.1592, 0.6428], ["O", 0.911, 0.3547, 0.9138], ["La", 0.6958, 0.1862, 0.9282], ["La", 0.1375, 0.6953, 0.8737], ["O", 0.35, 0.6738, 0.9638], ["O", 0.9587, 0.9684, 0.8005], ["O", 0.8206, 0.2338, 0.7847], ["Al", 0.9829, 0.8465, 0.9411], ["O", 0.6621, 0.3367, 0.6425], ["O", 0.8891, 0.8974, 0.9141], ["La", 0.4956, 0.8506, 0.7318], ["O", 0.4918, 0.666, 0.9135], ["O", 0.2064, 0.5892, 0.7301], ["Al", 0.9558, 0.3413, 0.8783], ["O", 0.6478, 0.8183, 0.9623], ["O", 0.3308, 0.4569, 0.6955], ["Al", 0.0899, 0.6363, 0.7496], ["O", 0.3864, 0.8545, 0.6878], ["O", 0.1152, 0.0087, 0.7495], ["O", 0.881, 0.1591, 0.8677], ["O", 0.1481, 0.4372, 0.8733], ["O", 0.1627, 0.8588, 0.6429], ["O", 0.812, 0.8971, 0.8544], ["Al", 0.9479, 0.0388, 0.8849], ["O", 0.8456, 0.6995, 0.9644], ["O", 0.9049, 0.4617, 0.858], ["O", 0.856, 0.1516, 0.9634]]}, "definitions": "The barrier for holes is the channel's valence edge less the insulator's, and that for electrons is the insulator's conduction edge less the channel's. By our own rule, the glass's valence edge passes over one filled level for every 20 anions, which in oxides usually puts it 0.2 to 0.7 eV under the highest, and with nitrogen can put it further. Its conduction edge passes over up to as many empty levels that are spread over fewer than ten atoms.", "run_times": ["r²SCAN and HSE06 on the channel's crystal (8 atoms): 8 s on 16 vCPUs (Intel Xeon).", "melt, quench and vibrations of the glass with PET-MAD, 6 runs (105 atoms): 1,071 to 1,302 s each on 4 vCPUs (Intel Xeon).", "r²SCAN relaxation of the glass in the DFT code, 6 runs (105 atoms): 210 to 512 s each on 16 vCPUs (AMD EPYC, Intel Xeon).", "levels of the glass in the DFT code, once with HSE06 and twice with dielectric-dependent PBE0, 6 runs (105 atoms): 208 to 375 s each on 16 vCPUs (AMD EPYC).", "melt and quench of the insulator on the channel with PET-MAD, 10 runs (280 atoms): 1,265 to 1,733 s each on 16 vCPUs (AMD EPYC).", "r²SCAN relaxation of the stack in the DFT code, 10 runs (376 atoms): 306 to 637 s each on 16 vCPUs (Intel Xeon)."]}